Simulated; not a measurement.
{"formula": "PbSnF4", "space_group": "P4/nmm", "property": "refractive index and optical absorption", "method": {"name": "r²SCAN+rVV10 by independent particles, moved to HSE06's gap, without excitons, local fields, phonons or spin–orbit coupling", "program": "dft", "known_error": "In our tests on 54 crystals with direct gaps over 1.2 eV, it missed the refractive index measured below the gap by 3% on average, while Abbe numbers were about a quarter too high, and absorption near the edge was often only half the measured."}, "notes": ["Local fields would lower the index and the absorption most for light polarised perpendicular to its layers. In our tests on four layered semiconductors, that index less the one within the layers was 0.2 to 0.6 too high, so a large birefringence may be half the real one, and a small one many times too small or of the wrong sign. If p, d or f levels of Pb form a band edge, spin–orbit coupling mixes them, which can shrink the spread between polarisations.", "The onsets rest on HSE06's gap, which is too narrow in such halides, and leave out excitons, which lower a real edge and so take back part of that error. In our tests on five, that gap lay from 1.5 eV under the measured edge of absorption to 0.3 above it.", "In our tests on five halides of Tl or Pb, HSE06's gap with the coupling was 0.4 to 1.0 eV narrower than the measured one.", "The remaining notes are on the crystal's structure and ground state.", "Without spin–orbit coupling, the gap in r²SCAN+rVV10 of a halide of Tl or Pb is typically about 10% too narrow.", "With spin–orbit coupling a gap in r²SCAN+rVV10 is usually too narrow, so it needn't be nearer the real one than the gap without."], "caution": "Some of these results are doubtful; see the notes after them.", "structure": {"origin_choice": 2, "cell": {"a": 4.263, "c": 10.314}, "sites": [["Pb", "2c", 0.25, 0.25, 0.125], ["Sn", "2c", 0.25, 0.25, 0.6267], ["F", "2a", 0.75, 0.25, 0], ["F", "2c", 0.25, 0.25, 0.829], ["F", "4f", 0.75, 0.25, 0.3078]], "relaxed_in": "r²SCAN+rVV10", "starting_structure": "a calculated one from the Materials Project"}, "values": {"refractive_index_at_long_wavelengths": 1.93, "electronic_permittivity": 3.71, "refractive_index_at_589_nm": 1.99, "refractive_index_at_589_nm_by_polarisation": {"across c": 2.02, "along c": 1.92}, "birefringence_at_long_wavelengths": 0.076, "birefringence_at_589_nm": 0.094, "abbe_number": 21, "onset_of_direct_absorption_at_1_per_μm_eV": 4.38, "onset_above_band_gap_eV": 0.14, "onset_of_direct_absorption_at_10_per_μm_eV": 4.43, "direct_absorption_at_589_nm_per_μm": 0, "efficiency_of_an_ideal_solar_cell_0.5_μm_thick_by_direct_absorption_percent": 0.0}, "ground_state": {"method": "r²SCAN+rVV10", "program": "dft", "energy_above_hull_meV_per_atom": 0, "magnetic_order": "none"}, "notes_on_the_results": {"notes": ["Every transition is moved up by 0.59 eV, which makes the least direct gap 4.38 eV, as in HSE06. The band gap in HSE06 is 4.24 eV, and without phonons nothing is absorbed between the two.", "The transition across r²SCAN+rVV10's least direct gap, at M, is allowed: its Kane energy 2|p|²/m is 3.58 eV, as a mean over polarisations (5.4 across c and 0.00 along c). Several states lie at each end, and the Kane energy is summed over those at one end.", "Some polarisation reaches 1 per μm at 4.38 eV, and at 4.64 eV all of them do, a spread of 0.26 eV. By axis, it is first reached at 4.38 eV across c and 4.64 eV along c.", "Up to 11 eV, the mean ε₂, smoothed, has peaks of 4.4 at 4.9 eV, 3.5 at 5.8 eV, 5.2 at 7.1 eV and 5.7 at 8.9 eV.", "Spin–orbit coupling, which is left out, narrows the least direct gap by 0.14 eV, and may move the onsets by as much."]}, "run_times": {"this_property": ["HSE06 single point with band energies (12 atoms, 36 k-points, bands at 4 k-points): 14 s on 16 vCPUs (AMD EPYC).", "r²SCAN+rVV10 single point with independent-particle optics, 2 runs (12 atoms, 100 k-points): 15 s (1 k-point for the optics, 23 empty bands) and 1.9 min (40 empty bands) on 4 vCPUs (AMD EPYC).", "Together these used 13 vCPU-minutes."]}}